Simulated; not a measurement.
{"formula": "CoNi2Al3", "space_group": "P4/mmm", "property": "magnetic moments under pressure", "method": {"name": "r²SCAN, from cells of slightly less and more volume with the shape and atoms relaxed, at 0 K", "program": "dft", "known_error": "In our tests of r²SCAN on three strongly magnetic metals, the net moment's fall with pressure was within 12% of the measured one in two of them, but three times too small in YFe₂, and in 29 crystals whose d ln m/d ln V was 1 or more, another meta-GGA found no magnetic order in half, and typically differed by a factor of two in the rest."}, "notes": ["The remaining notes are on the crystal's structure and ground state.", "r²SCAN puts the magnetic metals Cr, Fe and Co too low in energy beside many of their compounds, so one that has been made can seem unstable, most of all where that element is among its competing phases.", "r²SCAN can give a metal moments that are too large, or that the real one lacks, and can choose the wrong order."], "values": {"log_moment_slope_with_log_volume": 1.57, "hydrostatic_bulk_modulus_GPa": 176}, "structure": {"cell": {"a": 2.881, "c": 8.431}, "sites": [["Co", "1a", 0, 0, 0], ["Ni", "2g", 0, 0, 0.3345], ["Al", "1d", 0.5, 0.5, 0.5], ["Al", "2h", 0.5, 0.5, 0.1632]], "relaxed_in": "r²SCAN", "starting_structure": "a calculated one from the Alexandria database"}, "ground_state": {"method": "r²SCAN", "program": "dft", "energy_above_hull_meV_per_atom": 7, "magnetic_order": "ferromagnetic"}, "notes_on_the_results": {"notes": ["With 2% less and more volume (steps of 0.02 in ln V), and the shape and atoms relaxed, in the same magnetic order, the pressure changes by +3.68 and −3.37 GPa, which is a bulk modulus of 176 GPa. Each 1% of volume changes a by 0.34% and c by 0.32%.", "The integral of the spin density's size, which is 0.22 μB per atom, changes by −3.10% when squeezed and by +3.18% when stretched, so d ln m/d ln V is 1.57. The net moment changes by −0.024 and +0.025 μB per formula unit."]}, "run_times": {"this_property": ["r²SCAN relaxation in a fixed cell, 7 runs (6 atoms, 1,152 k-points, spin-polarised): from 7 s (1 step) to 16 s (3 steps) on 16 vCPUs (AMD EPYC), summing to 74 s."]}}